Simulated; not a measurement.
{"material": "amorphous P₀.₇Ti₀.₃O₂.₃₅ on Ge₇Sn", "family": "amorphous insulators on silicon, germanium and other cubic channels", "design": {"channel": "Ge7Sn", "host": "P", "guest": "Ti", "share": 0.3, "nitrogen": 0}, "what": "one periodic stack of amorphous P₀.₇Ti₀.₃O₂.₃₅ and Ge₇Sn(001), with two interfaces", "formula": "Sn12Ti12Ge76O110P28", "method": "A stack is periodic, with two abrupt interfaces on Ge₇Sn(001), and has no native oxide, interlayer, hydrogen or fixed charge. The insulator has just enough extra anions to take the electrons of the faces' cut bonds. The channel is an unstrained, ordered cell of eight atoms, and not a random alloy. The insulator was melted and quenched between the faces by the learned potential PET-MAD, with every mass set to 25 u, under restraints that keep the channel whole, its back bonds free of anions, the anions apart and the film unpolarised. Then r²SCAN relaxed it for up to about eight steps at one k-point, with the channel's inner planes held, and lined up the two sides by the potentials at their atoms. The insulator's edges are medians over 6 cells of the glass alone, which PET-MAD quenched and r²SCAN relaxed. They are from PBE0 with 1/ε∞ of exact exchange, in one snapshot of PET-MAD's zero-point and 300 K vibrations. The channel's edges are HSE06's at r²SCAN's lattice, with the valence edge raised as spin–orbit coupling raises r²SCAN's. The code is our DFT code, but for the channel's lattice and spin–orbit shift and the glass's ε∞, which are VASP's.", "check_against_measurements": {"summary": "This method failed its check, against internal photoemission from one group on 12 channels and photoemission from seven groups on silicon. Between channels, a change in the insulator's conduction edge over the channel's valence edge was 0.68 eV off (root mean square), where 0.5 was allowed and predicting no change gives 0.70. A change of insulator was 0.69 eV off for electrons, against 0.64, and 0.87 for holes, against 0.92. Without silica, both were about twice as far off as predicting no change. Against internal photoemission, the conduction edges of insulators other than silica lay 0.5 eV too low on silicon, on average, and 0.5 eV too high on germanium. Barriers for holes were 0.7 eV too high on average, and Al₂O₃'s and HfO₂'s on silicon 0.9 to 2.3 eV too high. Nine of the alloy channels weren't compared, SiGe among them. The channel's gap, which the barrier for electrons subtracts, is unchecked, as are the density, the permittivity and the bonds.", "properties": {}}, "caveats": ["The potential feels no long-range field, and it sets where the ions near the interface end up, and so the interface's dipole. Melting eight pairs again in r²SCAN moved their mean barriers by up to 0.7 eV, and the standard errors leave that out.", "A stack has a gap if r²SCAN gives it over 0.3 eV at its one k-point. The others are averaged in, and the mean is unsound if they are the majority.", "By our own rule, a cell is partly crystallised if its cations' strongest Bragg peak is over half a perfect crystal's. Glassy ones have 0.15 to 0.4 of it, and some lie between.", "The hybrid's gaps of these glasses can miss those of real films by about 2 eV either way. Silica's is 9.9 eV against a measured 8.9 (Afanas'ev and Stesmans, 2000)."], "caution": "Some of these results are doubtful; see the notes after them.", "this_stack": {"electron_barrier_ev": null, "hole_barrier_ev": null, "r2scan_gap_at_one_k_point_ev": 0.029}, "mean_of_all_stacks": {"electron_barrier_ev": null, "hole_barrier_ev": null, "percent_with_a_gap": 40.0}, "partly_crystallised": false, "strongest_bragg_peak_of_the_cations": 0.294, "mean_atom_of_the_channel_faces": {"bonds_to_insulator_anions": 2.312, "bonds_to_insulator_cations": 0.0, "bonds_along_the_face": 0.0, "share_with_under_four_bonds": 0.0}, "largest_force_left_ev_angstrom": 0.18, "quench_ps": 14.7, "structure_from_learned_potential": {"lattice_angstrom": [[11.592, 0.0, 0.0], [0.0, 11.592, 0.0], [0.0, 0.0, 34.07]], "sites_fractional": [["Ge", 0.9996, 0.0104, 0.4308], ["Ge", 0.2199, 0.219, 0.4325], ["Ge", 0.028, 0.4899, 0.429], ["Ge", 0.1607, 0.7293, 0.4467], ["Ge", 0.5526, 0.0156, 0.4394], ["Ge", 0.7195, 0.2418, 0.4241], ["Ge", 0.4973, 0.4903, 0.4223], ["Ge", 0.7765, 0.7949, 0.4219], ["Ge", 0.1452, 0.3694, 0.3835], ["Sn", 0.381, 0.1063, 0.3942], ["Ge", 0.1155, 0.872, 0.3889], ["Sn", 0.3613, 0.6588, 0.3964], ["Ge", 0.6177, 0.3725, 0.379], ["Sn", 0.8778, 0.1331, 0.3839], ["Ge", 0.6275, 0.8873, 0.3822], ["Sn", 0.8762, 0.6173, 0.3884], ["Ge", 0.0097, 0.26, 0.3409], ["Ge", 0.2484, 0.9912, 0.3444], ["Ge", 0.0004, 0.7494, 0.342], ["Ge", 0.2583, 0.5077, 0.3426], ["Ge", 0.4925, 0.2426, 0.3416], ["Ge", 0.7503, 0.003, 0.3393], ["Ge", 0.5003, 0.7554, 0.3427], ["Ge", 0.7473, 0.4962, 0.3408], ["Ge", 0.125, 0.125, 0.2991], ["Ge", 0.375, 0.375, 0.2991], ["Ge", 0.125, 0.625, 0.2991], ["Ge", 0.375, 0.875, 0.2991], ["Ge", 0.625, 0.125, 0.2991], ["Ge", 0.875, 0.375, 0.2991], ["Ge", 0.625, 0.625, 0.2991], ["Ge", 0.875, 0.875, 0.2991], ["Ge", 0.0041, 0.9959, 0.258], ["Ge", 0.2459, 0.2541, 0.258], ["Ge", 0.0041, 0.4959, 0.258], ["Ge", 0.2459, 0.7541, 0.258], ["Ge", 0.5041, 0.9959, 0.258], ["Ge", 0.7459, 0.2541, 0.258], ["Ge", 0.5041, 0.4959, 0.258], ["Ge", 0.7459, 0.7541, 0.258], ["Ge", 0.125, 0.375, 0.2141], ["Sn", 0.375, 0.125, 0.2141], ["Ge", 0.125, 0.875, 0.2141], ["Sn", 0.375, 0.625, 0.2141], ["Ge", 0.625, 0.375, 0.2141], ["Sn", 0.875, 0.125, 0.2141], ["Ge", 0.625, 0.875, 0.2141], ["Sn", 0.875, 0.625, 0.2141], ["Ge", 0.0041, 0.2541, 0.1701], ["Ge", 0.2459, 0.9959, 0.1701], ["Ge", 0.0041, 0.7541, 0.1701], ["Ge", 0.2459, 0.4959, 0.1701], ["Ge", 0.5041, 0.2541, 0.1701], ["Ge", 0.7459, 0.9959, 0.1701], ["Ge", 0.5041, 0.7541, 0.1701], ["Ge", 0.7459, 0.4959, 0.1701], ["Ge", 0.125, 0.125, 0.129], ["Ge", 0.375, 0.375, 0.129], ["Ge", 0.125, 0.625, 0.129], ["Ge", 0.375, 0.875, 0.129], ["Ge", 0.625, 0.125, 0.129], ["Ge", 0.875, 0.375, 0.129], ["Ge", 0.625, 0.625, 0.129], ["Ge", 0.875, 0.875, 0.129], ["Ge", 0.0058, 0.9924, 0.0862], ["Ge", 0.2425, 0.2605, 0.0896], ["Ge", 0.9942, 0.5041, 0.088], ["Ge", 0.2599, 0.7433, 0.0878], ["Ge", 0.5001, 0.0029, 0.089], ["Ge", 0.7508, 0.2499, 0.089], ["Ge", 0.5074, 0.4924, 0.0866], ["Ge", 0.7491, 0.756, 0.0872], ["Ge", 0.1149, 0.3783, 0.0474], ["Sn", 0.384, 0.1468, 0.0457], ["Ge", 0.1458, 0.871, 0.0465], ["Sn", 0.3901, 0.6217, 0.0397], ["Ge", 0.631, 0.3671, 0.0452], ["Sn", 0.8812, 0.1332, 0.0419], ["Ge", 0.6421, 0.9011, 0.0491], ["Sn", 0.8782, 0.635, 0.0397], ["Ge", 0.0675, 0.2116, 0.0007], ["Ge", 0.2534, 0.0105, 0.0039], ["Ge", 0.0449, 0.7406, 0.0015], ["Ge", 0.2191, 0.5185, 0.0038], ["Ge", 0.5289, 0.2469, 0.992], ["Ge", 0.7225, 0.0396, 0.9945], ["Ge", 0.5302, 0.7757, 0.0073], ["Ge", 0.7712, 0.4685, 0.0023], ["O", 0.2683, 0.448, 0.9587], ["O", 0.2055, 0.6334, 0.6667], ["P", 0.5907, 0.087, 0.8651], ["P", 0.7357, 0.494, 0.552], ["P", 0.8406, 0.6174, 0.7678], ["O", 0.002, 0.9999, 0.4844], ["O", 0.2497, 0.7393, 0.6035], ["P", 0.2919, 0.525, 0.6729], ["O", 0.5547, 0.1692, 0.832], ["P", 0.7192, 0.2998, 0.6605], ["O", 0.6268, 0.7477, 0.8946], ["O", 0.3996, 0.5802, 0.6951], ["O", 0.8156, 0.0742, 0.5715], ["O", 0.5818, 0.561, 0.4618], ["P", 0.2462, 0.397, 0.7496], ["O", 0.3192, 0.0348, 0.9559], ["O", 0.9239, 0.506, 0.777], ["O", 0.9493, 0.1421, 0.8586], ["O", 0.4657, 0.6199, 0.849], ["P", 0.6315, 0.4319, 0.9307], ["O", 0.7828, 0.4008, 0.5796], ["P", 0.8798, 0.378, 0.7784], ["P", 0.3725, 0.3641, 0.4878], ["O", 0.5126, 0.0969, 0.9007], ["O", 0.6252, 0.3163, 0.9521], ["O", 0.4149, 0.2875, 0.9574], ["P", 0.0059, 0.2188, 0.8294], ["O", 0.8476, 0.9206, 0.9857], ["O", 0.0608, 0.7691, 0.6403], ["O", 0.3421, 0.4764, 0.504], ["O", 0.6158, 0.446, 0.5352], ["O", 0.7175, 0.1127, 0.8742], ["O", 0.3213, 0.221, 0.8207], ["O", 0.1085, 0.0654, 0.9995], ["O", 0.3334, 0.9156, 0.6383], ["O", 0.9851, 0.0518, 0.7242], ["O", 0.3075, 0.4551, 0.6385], ["O", 0.5502, 0.9517, 0.4867], ["O", 0.9975, 0.4529, 0.9391], ["O", 0.5661, 0.0971, 0.9819], ["O", 0.533, 0.721, 0.5098], ["P", 0.287, 0.3169, 0.9529], ["O", 0.666, 0.4191, 0.8868], ["P", 0.3665, 0.8149, 0.6157], ["O", 0.8673, 0.8531, 0.6161], ["O", 0.9405, 0.2412, 0.6109], ["O", 0.4296, 0.7149, 0.6416], ["P", 0.8628, 0.371, 0.4927], ["O", 0.4276, 0.3503, 0.8647], ["O", 0.5156, 0.6209, 0.7766], ["P", 0.4316, 0.6646, 0.8069], ["O", 0.0093, 0.8125, 0.9545], ["O", 0.774, 0.1141, 0.9515], ["O", 0.1079, 0.2823, 0.8473], ["O", 0.8644, 0.9054, 0.4381], ["O", 0.9181, 0.3238, 0.8185], ["O", 0.7019, 0.236, 0.6234], ["O", 0.9753, 0.4031, 0.4722], ["P", 0.197, 0.5547, 0.8139], ["O", 0.8654, 0.6836, 0.6614], ["O", 0.9308, 0.8692, 0.5369], ["O", 0.0468, 0.2288, 0.679], ["O", 0.2452, 0.9714, 0.4632], ["O", 0.0068, 0.2327, 0.9526], ["Ti", 0.513, 0.8256, 0.8629], ["O", 0.1049, 0.6301, 0.8263], ["O", 0.6376, 0.2581, 0.694], ["O", 0.4384, 0.3652, 0.4472], ["P", 0.9322, 0.3461, 0.9449], ["O", 0.918, 0.9763, 0.9163], ["O", 0.8192, 0.4855, 0.5136], ["P", 0.1515, 0.6708, 0.6245], ["O", 0.2489, 0.2828, 0.9117], ["O", 0.4663, 0.2952, 0.5149], ["Ti", 0.7918, 0.2348, 0.5706], ["Ti", 0.5181, 0.8671, 0.5306], ["O", 0.9048, 0.7235, 0.7641], ["P", 0.0233, 0.8857, 0.5055], ["P", 0.5267, 0.3107, 0.7171], ["Ti", 0.0486, 0.1984, 0.7359], ["O", 0.6378, 0.1407, 0.4512], ["O", 0.9422, 0.3139, 0.7456], ["O", 0.1637, 0.4713, 0.7777], ["P", 0.5759, 0.6941, 0.4675], ["O", 0.0382, 0.1603, 0.791], ["O", 0.9172, 0.0708, 0.6553], ["Ti", 0.5193, 0.47, 0.8677], ["O", 0.421, 0.3085, 0.6943], ["P", 0.4723, 0.6948, 0.6843], ["Ti", 0.4624, 0.2768, 0.8057], ["Ti", 0.8066, 0.923, 0.5678], ["Ti", 0.4603, 0.9862, 0.9426], ["O", 0.4984, 0.7493, 0.4372], ["P", 0.5489, 0.3307, 0.5499], ["O", 0.1436, 0.637, 0.9836], ["O", 0.3073, 0.6238, 0.796], ["O", 0.2323, 0.4662, 0.7106], ["O", 0.9419, 0.8756, 0.685], ["O", 0.4344, 0.7946, 0.8136], ["O", 0.1451, 0.9005, 0.5265], ["O", 0.5143, 0.4951, 0.9245], ["O", 0.1877, 0.2806, 0.7437], ["O", 0.7671, 0.3388, 0.4637], ["O", 0.3607, 0.3919, 0.7697], ["O", 0.0918, 0.5825, 0.6028], ["O", 0.3583, 0.9201, 0.5256], ["O", 0.6351, 0.7231, 0.9687], ["O", 0.6488, 0.2378, 0.5471], ["O", 0.7418, 0.6013, 0.7978], ["O", 0.2732, 0.2747, 0.4804], ["O", 0.8597, 0.3502, 0.9851], ["P", 0.8936, 0.0014, 0.696], ["O", 0.4445, 0.874, 0.9811], ["O", 0.7232, 0.433, 0.6603], ["O", 0.6625, 0.8942, 0.5557], ["O", 0.7738, 0.0027, 0.708], ["O", 0.2219, 0.2518, 0.9849], ["O", 0.0881, 0.1498, 0.4384], ["O", 0.7313, 0.6109, 0.5677], ["O", 0.7719, 0.5742, 0.7291], ["O", 0.4962, 0.3441, 0.5882], ["O", 0.8093, 0.7883, 0.9294], ["O", 0.6391, 0.9218, 0.9394], ["O", 0.5868, 0.9608, 0.8491], ["Ti", 0.7401, 0.5862, 0.6758], ["O", 0.7517, 0.3744, 0.7754], ["O", 0.2495, 0.4733, 0.845], ["P", 0.9441, 0.205, 0.6524], ["O", 0.8795, 0.2771, 0.5235], ["P", 0.2604, 0.8956, 0.4978], ["O", 0.5727, 0.4337, 0.7284], ["O", 0.4269, 0.8784, 0.8993], ["O", 0.5264, 0.2407, 0.7564], ["O", 0.5586, 0.4225, 0.8134], ["O", 0.8552, 0.2985, 0.9115], ["P", 0.8995, 0.8829, 0.9464], ["P", 0.9303, 0.7927, 0.6485], ["O", 0.7161, 0.51, 0.9536], ["O", 0.1254, 0.5828, 0.4539], ["O", 0.4474, 0.8174, 0.5812], ["O", 0.4631, 0.783, 0.7142], ["P", 0.6731, 0.7967, 0.9332], ["O", 0.8422, 0.2645, 0.6773], ["O", 0.2625, 0.7646, 0.4855], ["Ti", 0.8445, 0.1333, 0.9068], ["Ti", 0.6292, 0.4987, 0.7737], ["Ti", 0.2621, 0.3163, 0.8581], ["O", 0.0322, 0.7792, 0.4793], ["O", 0.7016, 0.7414, 0.4664], ["O", 0.5997, 0.6487, 0.6772]]}, "structure_after_r2scan": {"lattice_angstrom": [[11.592, 0.0, 0.0], [0.0, 11.592, 0.0], [0.0, 0.0, 34.07]], "sites_fractional": [["Ge", 0.9976, 0.0134, 0.427], ["Ge", 0.2155, 0.2237, 0.4297], ["Ge", 0.0204, 0.492, 0.4266], ["Ge", 0.1668, 0.7302, 0.4387], ["Ge", 0.5512, 0.014, 0.4353], ["Ge", 0.7143, 0.247, 0.422], ["Ge", 0.4932, 0.4926, 0.4208], ["Ge", 0.7744, 0.7932, 0.4199], ["Ge", 0.1383, 0.3716, 0.3825], ["Sn", 0.3764, 0.1072, 0.3946], ["Ge", 0.1117, 0.8746, 0.3861], ["Sn", 0.3575, 0.6534, 0.3928], ["Ge", 0.6126, 0.3758, 0.3775], ["Sn", 0.872, 0.1378, 0.3825], ["Ge", 0.6255, 0.8833, 0.3811], ["Sn", 0.8728, 0.6179, 0.3866], ["Ge", 0.0081, 0.26, 0.3397], ["Ge", 0.2481, 0.9905, 0.3436], ["Ge", 0.0001, 0.7495, 0.3407], ["Ge", 0.256, 0.5063, 0.3418], ["Ge", 0.4903, 0.2406, 0.3413], ["Ge", 0.748, 0.0017, 0.339], ["Ge", 0.4981, 0.7533, 0.3415], ["Ge", 0.7457, 0.4948, 0.3395], ["Ge", 0.125, 0.125, 0.2991], ["Ge", 0.375, 0.375, 0.2991], ["Ge", 0.125, 0.625, 0.2991], ["Ge", 0.375, 0.875, 0.2991], ["Ge", 0.625, 0.125, 0.2991], ["Ge", 0.875, 0.375, 0.2991], ["Ge", 0.625, 0.625, 0.2991], ["Ge", 0.875, 0.875, 0.2991], ["Ge", 0.0041, 0.9959, 0.258], ["Ge", 0.2459, 0.2541, 0.258], ["Ge", 0.0041, 0.4959, 0.258], ["Ge", 0.2459, 0.7541, 0.258], ["Ge", 0.5041, 0.9959, 0.258], ["Ge", 0.7459, 0.2541, 0.258], ["Ge", 0.5041, 0.4959, 0.258], ["Ge", 0.7459, 0.7541, 0.258], ["Ge", 0.125, 0.375, 0.2141], ["Sn", 0.375, 0.125, 0.2141], ["Ge", 0.125, 0.875, 0.2141], ["Sn", 0.375, 0.625, 0.2141], ["Ge", 0.625, 0.375, 0.2141], ["Sn", 0.875, 0.125, 0.2141], ["Ge", 0.625, 0.875, 0.2141], ["Sn", 0.875, 0.625, 0.2141], ["Ge", 0.0041, 0.2541, 0.1701], ["Ge", 0.2459, 0.9959, 0.1701], ["Ge", 0.0041, 0.7541, 0.1701], ["Ge", 0.2459, 0.4959, 0.1701], ["Ge", 0.5041, 0.2541, 0.1701], ["Ge", 0.7459, 0.9959, 0.1701], ["Ge", 0.5041, 0.7541, 0.1701], ["Ge", 0.7459, 0.4959, 0.1701], ["Ge", 0.125, 0.125, 0.129], ["Ge", 0.375, 0.375, 0.129], ["Ge", 0.125, 0.625, 0.129], ["Ge", 0.375, 0.875, 0.129], ["Ge", 0.625, 0.125, 0.129], ["Ge", 0.875, 0.375, 0.129], ["Ge", 0.625, 0.625, 0.129], ["Ge", 0.875, 0.875, 0.129], ["Ge", 0.0017, 0.9922, 0.0854], ["Ge", 0.2418, 0.2622, 0.0892], ["Ge", 0.9939, 0.5027, 0.0874], ["Ge", 0.2558, 0.7454, 0.087], ["Ge", 0.4996, 0.0015, 0.0887], ["Ge", 0.7501, 0.2508, 0.0884], ["Ge", 0.5069, 0.4902, 0.0864], ["Ge", 0.7474, 0.7566, 0.0867], ["Ge", 0.1133, 0.3779, 0.0462], ["Sn", 0.3737, 0.1381, 0.0455], ["Ge", 0.1363, 0.8667, 0.0443], ["Sn", 0.3833, 0.6163, 0.0392], ["Ge", 0.624, 0.3605, 0.0433], ["Sn", 0.8748, 0.1303, 0.0405], ["Ge", 0.6336, 0.8934, 0.0471], ["Sn", 0.8706, 0.6296, 0.0376], ["Ge", 0.0542, 0.2139, 0.0012], ["Ge", 0.2374, 0.0126, 0.0033], ["Ge", 0.0365, 0.7338, 0.9991], ["Ge", 0.2137, 0.5157, 0.0016], ["Ge", 0.5142, 0.234, 0.9929], ["Ge", 0.7155, 0.0323, 0.9951], ["Ge", 0.521, 0.7674, 0.0064], ["Ge", 0.761, 0.4635, 0.0001], ["O", 0.2587, 0.4416, 0.9565], ["O", 0.2046, 0.6358, 0.6635], ["P", 0.5705, 0.0766, 0.8636], ["P", 0.7271, 0.4875, 0.5545], ["P", 0.8325, 0.6011, 0.7528], ["O", 0.9978, 0.9986, 0.4805], ["O", 0.2509, 0.7338, 0.5985], ["P", 0.2922, 0.5296, 0.6725], ["O", 0.5313, 0.1559, 0.83], ["P", 0.6974, 0.2825, 0.6559], ["O", 0.6106, 0.7326, 0.8923], ["O", 0.3979, 0.5896, 0.6941], ["O", 0.8146, 0.0679, 0.5634], ["O", 0.5828, 0.5607, 0.4593], ["P", 0.2347, 0.3942, 0.7473], ["O", 0.3095, 0.0285, 0.956], ["O", 0.9081, 0.4932, 0.7706], ["O", 0.9221, 0.1278, 0.8524], ["O", 0.446, 0.5959, 0.8485], ["P", 0.6202, 0.4174, 0.9301], ["O", 0.7769, 0.3892, 0.5787], ["P", 0.8646, 0.3656, 0.774], ["P", 0.3675, 0.3671, 0.4849], ["O", 0.4922, 0.0871, 0.8989], ["O", 0.6167, 0.3048, 0.9526], ["O", 0.4077, 0.2819, 0.9558], ["P", 0.9879, 0.2081, 0.827], ["O", 0.8317, 0.9095, 0.9829], ["O", 0.061, 0.7654, 0.6316], ["O", 0.339, 0.482, 0.4992], ["O", 0.6054, 0.4464, 0.5376], ["O", 0.6965, 0.1057, 0.8723], ["O", 0.2971, 0.214, 0.818], ["O", 0.0957, 0.0664, 0.9951], ["O", 0.3253, 0.9131, 0.6345], ["O", 0.9836, 0.0381, 0.7205], ["O", 0.3136, 0.4587, 0.6386], ["O", 0.5503, 0.949, 0.483], ["O", 0.9703, 0.4562, 0.9298], ["O", 0.557, 0.0853, 0.9799], ["O", 0.5319, 0.7207, 0.5071], ["P", 0.2791, 0.3097, 0.9528], ["O", 0.6535, 0.4007, 0.886], ["P", 0.3632, 0.8136, 0.6121], ["O", 0.8688, 0.8523, 0.6104], ["O", 0.9219, 0.2296, 0.6088], ["O", 0.4255, 0.7139, 0.6381], ["P", 0.8523, 0.3769, 0.4918], ["O", 0.4075, 0.3378, 0.8612], ["O", 0.4894, 0.6029, 0.7759], ["P", 0.4115, 0.647, 0.808], ["O", 0.9952, 0.8032, 0.9519], ["O", 0.7621, 0.1032, 0.9499], ["O", 0.0862, 0.267, 0.8487], ["O", 0.8605, 0.9093, 0.4311], ["O", 0.9063, 0.3172, 0.8144], ["O", 0.6873, 0.2147, 0.6189], ["O", 0.9636, 0.4143, 0.4715], ["P", 0.1735, 0.5431, 0.8129], ["O", 0.8686, 0.6737, 0.6513], ["O", 0.9304, 0.8599, 0.5309], ["O", 0.0283, 0.2221, 0.6758], ["O", 0.2444, 0.9746, 0.4586], ["O", 0.0127, 0.2464, 0.9515], ["Ti", 0.4965, 0.818, 0.8632], ["O", 0.0772, 0.6164, 0.8227], ["O", 0.6117, 0.243, 0.6884], ["O", 0.4348, 0.3649, 0.4444], ["P", 0.9235, 0.3442, 0.9414], ["O", 0.9014, 0.9646, 0.9133], ["O", 0.8057, 0.4876, 0.5149], ["P", 0.1539, 0.6651, 0.6203], ["O", 0.2394, 0.2736, 0.9115], ["O", 0.4594, 0.2991, 0.5126], ["Ti", 0.7846, 0.2259, 0.5677], ["Ti", 0.5166, 0.8677, 0.527], ["O", 0.9006, 0.7055, 0.7508], ["P", 0.0225, 0.8818, 0.4996], ["P", 0.5072, 0.2979, 0.7148], ["Ti", 0.0403, 0.1882, 0.7331], ["O", 0.6346, 0.1401, 0.4469], ["O", 0.9242, 0.2979, 0.7415], ["O", 0.1474, 0.4619, 0.7752], ["P", 0.5787, 0.6943, 0.4652], ["O", 0.0312, 0.1564, 0.7885], ["O", 0.9042, 0.0586, 0.653], ["Ti", 0.5068, 0.4514, 0.8669], ["O", 0.3983, 0.2973, 0.6936], ["P", 0.4792, 0.6943, 0.6794], ["Ti", 0.4415, 0.266, 0.8046], ["Ti", 0.8082, 0.9169, 0.5621], ["Ti", 0.4499, 0.9793, 0.9432], ["O", 0.5063, 0.7501, 0.434], ["P", 0.5407, 0.3256, 0.5488], ["O", 0.1334, 0.6297, 0.9803], ["O", 0.2843, 0.6142, 0.7971], ["O", 0.231, 0.4754, 0.7104], ["O", 0.9448, 0.8639, 0.6791], ["O", 0.4173, 0.7765, 0.8149], ["O", 0.1439, 0.8974, 0.5207], ["O", 0.5021, 0.4786, 0.9228], ["O", 0.1754, 0.2816, 0.7371], ["O", 0.7579, 0.347, 0.4619], ["O", 0.3471, 0.3861, 0.7686], ["O", 0.099, 0.5721, 0.5993], ["O", 0.356, 0.9193, 0.5209], ["O", 0.6222, 0.7145, 0.9668], ["O", 0.6413, 0.2357, 0.543], ["O", 0.7218, 0.5966, 0.7785], ["O", 0.2677, 0.2788, 0.4779], ["O", 0.8534, 0.3499, 0.9819], ["P", 0.8908, 0.985, 0.6935], ["O", 0.4346, 0.8629, 0.9793], ["O", 0.6995, 0.4139, 0.6527], ["O", 0.6639, 0.8862, 0.5515], ["O", 0.7727, 0.9768, 0.7069], ["O", 0.2173, 0.2473, 0.9855], ["O", 0.0837, 0.1526, 0.4338], ["O", 0.7253, 0.599, 0.575], ["O", 0.7886, 0.5494, 0.7123], ["O", 0.4861, 0.3292, 0.5871], ["O", 0.7945, 0.7773, 0.9264], ["O", 0.6237, 0.9101, 0.9345], ["O", 0.5688, 0.9509, 0.8471], ["Ti", 0.7383, 0.5717, 0.6615], ["O", 0.736, 0.3636, 0.7714], ["O", 0.2226, 0.4599, 0.8438], ["P", 0.9252, 0.1937, 0.6505], ["O", 0.8705, 0.2782, 0.5207], ["P", 0.2596, 0.8956, 0.4926], ["O", 0.5577, 0.4217, 0.7238], ["O", 0.4094, 0.8709, 0.8985], ["O", 0.5104, 0.2316, 0.7543], ["O", 0.5476, 0.4069, 0.8123], ["O", 0.8495, 0.2799, 0.9099], ["P", 0.8842, 0.8717, 0.944], ["P", 0.9308, 0.7856, 0.6418], ["O", 0.7026, 0.5014, 0.9513], ["O", 0.1257, 0.5848, 0.4467], ["O", 0.445, 0.82, 0.5779], ["O", 0.4871, 0.7865, 0.7078], ["P", 0.6582, 0.7851, 0.9306], ["O", 0.819, 0.248, 0.6745], ["O", 0.2647, 0.7667, 0.4788], ["Ti", 0.8258, 0.1198, 0.9044], ["Ti", 0.6077, 0.482, 0.7705], ["Ti", 0.2413, 0.3038, 0.8578], ["O", 0.0329, 0.7811, 0.4714], ["O", 0.7054, 0.7388, 0.4653], ["O", 0.5988, 0.6366, 0.6685]]}, "definitions": "The barrier for holes is the channel's valence edge less the insulator's, and that for electrons is the insulator's conduction edge less the channel's. By our own rule, the glass's valence edge passes over one filled level for every 20 anions, which in oxides usually puts it 0.2 to 0.7 eV under the highest, and with nitrogen can put it further. Its conduction edge passes over up to as many empty levels that are spread over fewer than ten atoms.", "notes_on_the_results": {"caveats": ["The channel has next to no gap in this calculation, and any that the real one has would lower the barrier for electrons."], "why_null": "Most of this design's stacks have no gap, so charge can cross their interfaces and pin the line-up. The mean barriers are left null, as are those of each stack with no gap."}, "run_times": ["r²SCAN and HSE06 on the channel's crystal in our DFT code (8 atoms): 55 s on 16 vCPUs (Intel Xeon).", "melt, quench and vibrations of the glass with PET-MAD, 6 runs (107 atoms): 1,302 to 2,799 s each on 4 vCPUs (AMD EPYC, Intel Xeon).", "r²SCAN relaxation of the glass in our DFT code, 6 runs (107 atoms): 359 to 962 s each on 16 vCPUs (AMD EPYC).", "levels of the glass in our DFT code, once with HSE06 and twice with dielectric-dependent PBE0, 6 runs (107 atoms): 219 to 554 s each on 16 vCPUs (AMD EPYC, Intel Xeon).", "melt and quench of the insulator on the channel with PET-MAD, 10 runs (238 atoms): 815 to 1,969 s each on 16 vCPUs (AMD EPYC, Intel Xeon).", "r²SCAN relaxation of the stack in our DFT code, 10 runs (238 atoms): 345 to 778 s each on 16 vCPUs (AMD EPYC, Intel Xeon)."]}